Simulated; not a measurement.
{"formula": "KLiIrCl6", "space_group": "P-31c", "property": "magnetic ordering temperature, exchange couplings and magnons", "method": {"name": "r²SCAN+rVV10 fit to collinear orders' energies, with a classical Monte Carlo", "program": "The DFT code and UppASD 6.0.2", "known_error": "On insulators in our tests, it came within a quarter of the measured ordering temperature for 8 of 17, and was mostly too high."}, "notes": ["These values belong to the calculated collinear order, which may well not be the real one, and another order would have others.", "The couplings are from the energies of collinear orders, with the relaxed crystal held. 9 runs were made, in cells of up to 36 atoms. The k-meshes have 24 to 48 points. The order's distortion, which is averaged out of the structure, is left out of these runs too. It lowers the calculated order, so the model can understate that order's stability and its ordering temperature.", "The Curie–Weiss temperature is much rougher than an ordering temperature, and can have the wrong sign where couplings compete.", "With the same couplings, quantum spins S would have mean-field and Curie–Weiss temperatures (S + 1)/S times as large as these classical ones.", "The values leave out spin–orbit coupling.", "The remaining notes are on the crystal's structure and ground state.", "Without a U, the gap in r²SCAN+rVV10 of a compound with moments on an open d shell can be several times too narrow.", "The magnetic orders were compared without spin–orbit coupling, which is strong on Ir, and can change which is lowest.", "r²SCAN+rVV10 can choose the wrong magnetic order, or give one to a crystal that really has none."], "caution": "Some of these results are doubtful; see the notes after them.", "structure": {"cell": {"a": 6.283, "c": 13.58}, "sites": [["K", "2b", 0, 0, 0], ["Li", "2c", "1/3", "2/3", 0.25], ["Ir", "2d", "2/3", "1/3", 0.25], ["Cl", "12i", 0.022, 0.3757, 0.6505]], "relaxed_in": "r²SCAN+rVV10", "starting_structure": "a calculated one from the Alexandria database"}, "values": {"curie_temperature_K": null}, "ground_state": {"method": "r²SCAN+rVV10", "program": "dft", "energy_above_hull_meV_per_atom": 49, "magnetic_order": "ferromagnetic", "kind_of_order_is_decided_in_this_method": false}, "notes_on_the_results": {"notes": ["The fit is too poor for any of the figures below to be given as a value. Such a misfit comes from couplings of more than two spins, from orbitals that are filled differently in different orders, or from longer couplings than could be fitted.", "They are fitted to E = −Σ J e·e over pairs of unit vectors, so a positive J favours parallel spins. There are 2 couplings, out to 7.7 Å, which take in those of longer bonds. Of the couplings, 1 is too small to tell from none, and taken as none. The fit misses the energies by 1.2 meV per spin, where those energies span 6.3 meV per spin. The spins are Ir 1.0 μB, by the orders' net moments.", "The chief couplings in meV, each with the first atom's number of such neighbours: Ir–Ir +0.82 (6 at 7.70 Å).", "All of one atom's couplings add up to: Ir +4.92 meV.", "In the model this order is stable against every small turn, so no spiral, canting or other order lies lower.", "In a classical Monte Carlo (UppASD) it orders at 14 K, against 19 K in mean field. The Curie–Weiss temperature is +19 K for these classical spins.", "Magnons, by UppASD's linear spin-wave theory without anisotropy: their band is 20 meV wide, and the stiffness D of ħω = Dq² is 62 meV Å², the geometric mean of three principal values that run from 32 to 230. That is an exchange stiffness A of 0.11 pJ/m.", "The remaining notes are on the crystal's structure and ground state.", "The magnetic order is undecided, since the lowest states are too close to rank with confidence.", "A distortion to a lower symmetry strains the crystal by up to 0.9% and shifts atoms by up to 0.06 Å, which is averaged out in the structure that is given."]}, "run_times": {"this_property": ["r²SCAN+rVV10 single point, 9 runs (spin-polarised): from 8 s (18 atoms, 48 k-points) to 32 s (36 atoms, 24 k-points) on 16 vCPUs (Intel Xeon), summing to 3.2 min.", "UppASD, classical Heisenberg Monte Carlo temperature scan with the model's ground state and spin waves (2 spins and 6 couplings per cell, supercells of some thousands of spins): 16 s on 16 vCPUs (Intel Xeon).", "Together these used 56 vCPU-minutes."]}}